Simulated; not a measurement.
{"formula": "K3Ir2O6", "space_group": "R-3", "property": "magnetocrystalline anisotropy and orbital moments", "method": {"name": "r²SCAN with spin–orbit coupling, by second variation with a local stand-in for r²SCAN's exchange–correlation kernel in the spins' response", "program": "dft", "known_error": "Our tests hardly cover such a crystal, and so don't give its error."}, "notes": ["Orbital moments are means over a site's atoms, within atomic spheres, in second variation, and positive where parallel to the atom's spin.", "With so heavy an element, second variation can be a third off a self-consistent result.", "With 4d and 5d ions we have set three insulators against measurements, whose sizes are uncertain by a factor of two or three. For SrRu₂O₆ and NaOsO₃ r²SCAN gave the measured easy axis, but a smaller size, by up to about five times, or fifteen with canting left out. For (NH₄)₂ReF₆, with rubidium standing in for its ammonium, it gave about twice the size that a powder's susceptibility suggests, and the other sign.", "The finest k-mesh has 432 points, with 195 empty bands and a smearing of 0.05 eV.", "The anisotropy is for 0 K, and includes the dipolar energy. We haven't tested the orbital moments against measurements.", "The remaining notes are on the crystal's structure and ground state.", "With spin–orbit coupling a gap in r²SCAN is usually too narrow, so it needn't be nearer the real one than the gap without.", "The magnetic orders were compared without spin–orbit coupling, which is strong on Ir, and can change which is lowest.", "r²SCAN can choose the wrong magnetic order, or give one to a crystal that really has none."], "caution": "Some of these results are doubtful; see the notes after them.", "structure": {"cell": {"a": 10.828, "c": 10.572}, "sites": [["K", "18f", 0.0269, 0.3957, 0.3474], ["Ir", "3a", 0, 0, 0], ["Ir", "3b", 0, 0, 0.5], ["Ir", "6c", 0, 0, 0.2424], ["O", "18f", 0.0199, 0.1444, 0.3714], ["O", "18f", 0.0277, 0.1537, 0.8803]], "relaxed_in": "r²SCAN", "starting_structure": "a measured one from the Crystallography Open Database"}, "values": {"anisotropy_constant_MJ_per_m3": -54.5, "anisotropy_energy_meV_per_magnetic_atom": -61, "easy_plane_at_right_angles_to": "c", "direction_is_clear_of_the_known_error": null, "orbital_moments_μB": {"spins along c": {"Ir1": 0.211, "Ir2": -0.135, "Ir3": 0.23, "O1": 0.009, "O2": 0.013}, "spins along a": {"Ir1": -0.039, "Ir2": 0.058, "Ir3": -0.03, "O1": 0.011, "O2": 0.002}}}, "ground_state": {"method": "r²SCAN", "program": "dft", "energy_above_hull_meV_per_atom": 0, "magnetic_order": "ferrimagnetic"}, "notes_on_the_results": {"notes": ["Its anisotropy is larger than any that has been measured without f electrons, so it is probably much too high.", "In the calculated order, spins are opposed in all of the Ir1–Ir2 pairs at 5.29 Å and in all at 6.49 Å. An element's sites are numbered as they come in the structure. The real crystal's pattern can be another.", "These values may be far off, even in sign, since it is an insulator whose Ir has 2 of one spin's d orbitals, and none of the other's, over 80% full. In a 4d or 5d ion with four d electrons, spin–orbit coupling may really cancel the moment.", "Spin–orbit coupling is added to the collinear state by second variation. In r²SCAN the spin moments within atomic spheres are Ir1 0.39, Ir2 −0.52, O1 −0.08, O2 0.10 μB. Without spin–orbit coupling, and on a rough k-mesh, the gap is about 0.2 eV.", "The spins come out lying in the plane at right angles to c. Along c they cost 60.83 meV per magnetic atom more, so K = −54.48 MJ/m³, to within about 1.36 from the k-points and their smearing.", "In meV per magnetic atom, the energy along a less that along c is made of −60.83 from spin–orbit coupling in second variation and +0.00 from the dipolar fields of every atom's moment, an anion's too (without a sample's shape). Half the change in each element's spin–orbit energy is K +0.04, Ir −27.06, O +0.29. That splits what two elements cause together equally between them, and would add up to the first part if second order were exact. Here the shares add up to −26.73, which is far from it, so they are at best a rough guide to which element causes the anisotropy.", "The remaining notes are on the crystal's structure and ground state.", "Without a U, the gap in r²SCAN of a compound with moments on an open d shell can be several times too narrow.", "Spin–orbit coupling takes the ground state's largest spin moment from 0.52 to 0.14 μB."]}, "run_times": {"this_property": ["r²SCAN single point with force-theorem magnetic anisotropy, 2 runs (22 atoms, 54 k-points, spin-polarised): 49 s and 1.7 min (432-point k-mesh for the non-self-consistent bands) on 16 vCPUs (AMD EPYC).", "pymatgen, Ewald sums of magnetic dipoles: 1 s on 4 vCPUs (Intel Xeon).", "Together these used 41 vCPU-minutes."]}}